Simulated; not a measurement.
{"formula": "Ca3Al3NbSi2O14", "space_group": "P321", "property": "shifts of the vibrations at Γ with pressure", "method": {"name": "harmonic modes at Γ, from force constants by perturbation theory in r²SCAN, in cells with 2% less and more volume, with the shape and atoms relaxed", "program": "The DFT code, with our own scripts for the modes and their slopes", "known_error": "In our tests on 14 insulators without moments, half of 62 measured slopes, all under 10 cm⁻¹ per GPa, were met within 0.4, and nine in ten within 1.1."}, "notes": ["A Grüneisen parameter is −d ln ν/d ln V, and a slope is that times the frequency over the bulk modulus, both at zero pressure and 0 K.", "In our tests, two codes' Grüneisen parameters differed by up to 0.15 for lines above 170 cm⁻¹, and mostly by up to 0.4 for those from 90 to 150, and none under 90 was compared. For a line near 90 cm⁻¹ that pressure softens fast, they were −5.9 and −4.4.", "Polar modes are taken at their transverse frequencies.", "The remaining notes are on the crystal's structure and ground state.", "In a wide-gap oxide of Ti, V, Nb, Ta, Mo or W, the gap in r²SCAN is typically 0 to 15% below the measured edge of absorption, by our tests."], "structure": {"cell": {"a": 8.011, "c": 4.911}, "sites": [["Ca", "3e", 0.4232, 0, 0], ["Al", "3f", 0.7435, 0, 0.5], ["Nb", "1a", 0, 0, 0], ["Si", "2d", "1/3", "2/3", 0.4558], ["O", "2d", "1/3", "2/3", 0.7812], ["O", "6g", 0.0905, 0.2269, 0.7579], ["O", "6g", 0.155, 0.6835, 0.3197]], "relaxed_in": "r²SCAN", "starting_structure": "a calculated one from the Materials Cloud three-dimensional crystals database, as copied in the data set Massive Atomic Diversity"}, "values": {"highest_mode_slope_cm-1_per_GPa": 3.6, "highest_mode_gruneisen_parameter": 0.4, "least_gruneisen_parameter_of_modes_from_50_cm-1": -2.7, "modes": [{"frequency_cm-1": 72, "symmetry": "A2", "allowed_in": "infrared", "gruneisen_parameter": 2.1, "slope_cm-1_per_GPa": 1.3, "kinetic_energy_and_motion": "O 78%, Ca 16%"}, {"frequency_cm-1": 105, "symmetry": "E", "allowed_in": "Raman and infrared", "gruneisen_parameter": 5.5, "slope_cm-1_per_GPa": 5.2, "kinetic_energy_and_motion": "Ca 79%"}, {"frequency_cm-1": 128, "symmetry": "A2", "allowed_in": "infrared", "gruneisen_parameter": -2.7, "slope_cm-1_per_GPa": -3.1, "kinetic_energy_and_motion": "O 66%"}, {"frequency_cm-1": 148, "symmetry": "E", "allowed_in": "Raman and infrared", "gruneisen_parameter": -0.5, "slope_cm-1_per_GPa": -0.7, "kinetic_energy_and_motion": "O 40%, Al 27%, Ca 21%"}, {"frequency_cm-1": 161, "symmetry": "E", "allowed_in": "Raman and infrared", "gruneisen_parameter": -0.1, "slope_cm-1_per_GPa": -0.2, "kinetic_energy_and_motion": "O 39%, Ca 37%"}, {"frequency_cm-1": 177, "symmetry": "A2", "allowed_in": "infrared", "gruneisen_parameter": 1.54, "slope_cm-1_per_GPa": 2.5, "kinetic_energy_and_motion": "Ca 71%, O 16%"}, {"frequency_cm-1": 179, "symmetry": "E", "allowed_in": "Raman and infrared", "gruneisen_parameter": 0.87, "slope_cm-1_per_GPa": 1.4, "kinetic_energy_and_motion": "O 58%, Si 21%"}, {"frequency_cm-1": 184, "symmetry": "A1", "allowed_in": "Raman", "gruneisen_parameter": 1.06, "slope_cm-1_per_GPa": 1.8, "kinetic_energy_and_motion": "Ca 55%, O 26%"}, {"frequency_cm-1": 193, "symmetry": "E", "allowed_in": "Raman and infrared", "gruneisen_parameter": 0.85, "slope_cm-1_per_GPa": 1.5, "kinetic_energy_and_motion": "O 67%"}, {"frequency_cm-1": 198, "symmetry": "A2", "allowed_in": "infrared", "gruneisen_parameter": 0.37, "slope_cm-1_per_GPa": 0.7, "kinetic_energy_and_motion": "O 31%, Nb 31%, Ca 30%"}, {"frequency_cm-1": 228, "symmetry": "E", "allowed_in": "Raman and infrared", "gruneisen_parameter": 1.24, "slope_cm-1_per_GPa": 2.5, "kinetic_energy_and_motion": "Ca 50%, O 44%"}, {"frequency_cm-1": 229, "symmetry": "A1", "allowed_in": "Raman", "gruneisen_parameter": 1.28, "slope_cm-1_per_GPa": 2.6, "kinetic_energy_and_motion": "O 74%, Si 16%"}, {"frequency_cm-1": 237, "symmetry": "E", "allowed_in": "Raman and infrared", "gruneisen_parameter": 2.27, "slope_cm-1_per_GPa": 4.8, "kinetic_energy_and_motion": "Ca 47%, O 45%"}, {"frequency_cm-1": 257, "symmetry": "A1", "allowed_in": "Raman", "gruneisen_parameter": 2.07, "slope_cm-1_per_GPa": 4.8, "kinetic_energy_and_motion": "Ca 41%, O 41%"}, {"frequency_cm-1": 278, "symmetry": "A1", "allowed_in": "Raman", "gruneisen_parameter": 0.17, "slope_cm-1_per_GPa": 0.4, "kinetic_energy_and_motion": "O 94%"}, {"frequency_cm-1": 303, "symmetry": "E", "allowed_in": "Raman and infrared", "gruneisen_parameter": 1.1, "slope_cm-1_per_GPa": 3.0, "kinetic_energy_and_motion": "O 66%, Al 26%"}, {"frequency_cm-1": 318, "symmetry": "E", "allowed_in": "Raman and infrared", "gruneisen_parameter": 0.03, "slope_cm-1_per_GPa": 0.1, "kinetic_energy_and_motion": "O 68%, Ca 17%"}, {"frequency_cm-1": 318, "symmetry": "A2", "allowed_in": "infrared", "gruneisen_parameter": 1.93, "slope_cm-1_per_GPa": 5.5, "kinetic_energy_and_motion": "O 43%, Ca 33%, Si 16%"}, {"frequency_cm-1": 337, "symmetry": "E", "allowed_in": "Raman and infrared", "gruneisen_parameter": 0.82, "slope_cm-1_per_GPa": 2.5, "kinetic_energy_and_motion": "O 67%, Al 26%"}, {"frequency_cm-1": 346, "symmetry": "A2", "allowed_in": "infrared", "gruneisen_parameter": 0.87, "slope_cm-1_per_GPa": 2.7, "kinetic_energy_and_motion": "O 44%, Al 40%"}, {"frequency_cm-1": 360, "symmetry": "E", "allowed_in": "Raman and infrared", "gruneisen_parameter": 0.87, "slope_cm-1_per_GPa": 2.8, "kinetic_energy_and_motion": "O 67%, Al 28%"}, {"frequency_cm-1": 387, "symmetry": "E", "allowed_in": "Raman and infrared", "gruneisen_parameter": 0.42, "slope_cm-1_per_GPa": 1.4, "kinetic_energy_and_motion": "O 72%, Al 21%"}, {"frequency_cm-1": 400, "symmetry": "A2", "allowed_in": "infrared", "gruneisen_parameter": 0.59, "slope_cm-1_per_GPa": 2.1, "kinetic_energy_and_motion": "Al 39%, O 31%, Nb 19%"}, {"frequency_cm-1": 457, "symmetry": "E", "allowed_in": "Raman and infrared", "gruneisen_parameter": 0.81, "slope_cm-1_per_GPa": 3.3, "kinetic_energy_and_motion": "O 84%"}, {"frequency_cm-1": 469, "symmetry": "E", "allowed_in": "Raman and infrared", "gruneisen_parameter": 0.67, "slope_cm-1_per_GPa": 2.8, "kinetic_energy_and_motion": "O 81%, Si 15%"}, {"frequency_cm-1": 477, "symmetry": "A1", "allowed_in": "Raman", "gruneisen_parameter": 0.46, "slope_cm-1_per_GPa": 2.0, "kinetic_energy_and_motion": "O 52%, Al 41%"}, {"frequency_cm-1": 495, "symmetry": "E", "allowed_in": "Raman and infrared", "gruneisen_parameter": 0.9, "slope_cm-1_per_GPa": 4.0, "kinetic_energy_and_motion": "O 84%"}, {"frequency_cm-1": 553, "symmetry": "A2", "allowed_in": "infrared", "gruneisen_parameter": 0.86, "slope_cm-1_per_GPa": 4.3, "kinetic_energy_and_motion": "O 81%"}, {"frequency_cm-1": 586, "symmetry": "E", "allowed_in": "Raman and infrared", "gruneisen_parameter": 0.87, "slope_cm-1_per_GPa": 4.6, "kinetic_energy_and_motion": "O 78%"}, {"frequency_cm-1": 588, "symmetry": "A1", "allowed_in": "Raman", "gruneisen_parameter": 1.47, "slope_cm-1_per_GPa": 7.8, "kinetic_energy_and_motion": "O 97%"}, {"frequency_cm-1": 635, "symmetry": "E", "allowed_in": "Raman and infrared", "gruneisen_parameter": 0.75, "slope_cm-1_per_GPa": 4.3, "kinetic_energy_and_motion": "O 60%, Al 22%, Si 16%"}, {"frequency_cm-1": 647, "symmetry": "A1", "allowed_in": "Raman", "gruneisen_parameter": 0.66, "slope_cm-1_per_GPa": 3.9, "kinetic_energy_and_motion": "O 74%"}, {"frequency_cm-1": 667, "symmetry": "A2", "allowed_in": "infrared", "gruneisen_parameter": 0.63, "slope_cm-1_per_GPa": 3.8, "kinetic_energy_and_motion": "O 74%"}, {"frequency_cm-1": 686, "symmetry": "E", "allowed_in": "Raman and infrared", "gruneisen_parameter": 0.65, "slope_cm-1_per_GPa": 4.0, "kinetic_energy_and_motion": "O 55%, Al 24%, Si 16%"}, {"frequency_cm-1": 702, "symmetry": "E", "allowed_in": "Raman and infrared", "gruneisen_parameter": 0.63, "slope_cm-1_per_GPa": 4.0, "kinetic_energy_and_motion": "O 71%, Al 27%"}, {"frequency_cm-1": 715, "symmetry": "A2", "allowed_in": "infrared", "gruneisen_parameter": 1.03, "slope_cm-1_per_GPa": 6.7, "kinetic_energy_and_motion": "O 50%, Al 49%"}, {"frequency_cm-1": 766, "symmetry": "E", "allowed_in": "Raman and infrared", "gruneisen_parameter": 0.94, "slope_cm-1_per_GPa": 6.5, "kinetic_energy_and_motion": "O 66%, Al 34%"}, {"frequency_cm-1": 818, "symmetry": "A1", "allowed_in": "Raman", "gruneisen_parameter": 0.38, "slope_cm-1_per_GPa": 2.8, "kinetic_energy_and_motion": "O 94%"}, {"frequency_cm-1": 904, "symmetry": "E", "allowed_in": "Raman and infrared", "gruneisen_parameter": 0.53, "slope_cm-1_per_GPa": 4.3, "kinetic_energy_and_motion": "O 66%, Si 33%; stretches Si–O"}, {"frequency_cm-1": 920, "symmetry": "A1", "allowed_in": "Raman", "gruneisen_parameter": 0.37, "slope_cm-1_per_GPa": 3.0, "kinetic_energy_and_motion": "O 88%; stretches Si–O"}, {"frequency_cm-1": 923, "symmetry": "A2", "allowed_in": "infrared", "gruneisen_parameter": 0.37, "slope_cm-1_per_GPa": 3.1, "kinetic_energy_and_motion": "O 88%; stretches Si–O"}, {"frequency_cm-1": 953, "symmetry": "E", "allowed_in": "Raman and infrared", "gruneisen_parameter": 0.42, "slope_cm-1_per_GPa": 3.6, "kinetic_energy_and_motion": "O 67%, Si 33%; stretches Si–O"}, {"frequency_cm-1": 997, "symmetry": "A2", "allowed_in": "infrared", "gruneisen_parameter": 0.39, "slope_cm-1_per_GPa": 3.5, "kinetic_energy_and_motion": "O 59%, Si 40%; stretches Si–O"}, {"frequency_cm-1": 998, "symmetry": "A1", "allowed_in": "Raman", "gruneisen_parameter": 0.4, "slope_cm-1_per_GPa": 3.6, "kinetic_energy_and_motion": "O 61%, Si 38%; stretches Si–O"}], "bulk_modulus_GPa": 111, "percent_change_of_axes_for_1_percent_of_volume": {"a": 0.41, "c": 0.19}}, "ground_state": {"method": "r²SCAN", "program": "dft", "energy_above_hull_meV_per_atom": 17, "magnetic_order": "none"}, "notes_on_the_results": {"notes": ["A separate calculation of its harmonic spectrum, by frozen waves, found no imaginary mode at its own wavevectors."]}, "run_times": {"this_property": ["r²SCAN relaxation in a fixed cell, 5 runs (23 atoms, 180 k-points): from 15 s (2 steps) to 27 s (5 steps) on 16 vCPUs (AMD EPYC), summing to 98 s.", "r²SCAN DFPT Γ-point phonons with their ground state, 3 runs (23 atoms, 36 k-points): 36 to 46 s each on 16 vCPUs (AMD EPYC), summing to 2.1 min.", "Together these used 59 vCPU-minutes."]}}